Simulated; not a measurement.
{"formula": "Sc4In2O9", "space_group": "P-3c1", "property": "Seebeck coefficient against doping and temperature", "of": {"carriers": "holes"}, "method": {"name": "Boltzmann equation at a constant relaxation time, on r²SCAN's bands with spin–orbit coupling", "program": "The DFT code and BoltzTraP2 26.3.1", "known_error": "In our only tests with gaps over 1 eV in r²SCAN, on three oxides and TiCoSb, whose gaps reach 2.2 eV, it fell short of all 14 measured coefficients, typically by a third. Our checks add no k-points between the lines that a note describes, so a value can occasionally be off by several times what they show, above all where many bands cross near an edge, as in a supercell."}, "notes": ["Each mass is that of one parabolic band with as many holes and the same conductivity or Seebeck coefficient.", "The values without an axis are for grains of all orientations side by side.", "While one sign of carrier conducts, the coefficient depends on how the relaxation time changes with energy, and not on its length. The second set of values has scattering in proportion to the density of states, which in doped crystals missed measurements by more, nearly always falling short, and sometimes had the wrong sign.", "Doping only moves the Fermi level in the static crystal's bands, which is crude at 10²¹ per cm³. Phonon drag and polarons are left out, and whether the crystal can be so doped or so heated isn't calculated.", "The remaining notes are on the crystal's structure and ground state.", "The gap in r²SCAN is typically 20 to 30% too narrow, by our tests."], "caution": "Some of these results are doubtful; see the notes after them.", "structure": {"cell": {"a": 5.382, "c": 14.412}, "sites": [["Sc", "4d", "1/3", "2/3", 0.022], ["Sc", "4d", "1/3", "2/3", 0.3116], ["In", "4c", 0, 0, 0.1426], ["O", "6f", 0.3069, 0, 0.25], ["O", "12g", 0.0339, 0.3764, 0.9177]], "relaxed_in": "r²SCAN", "starting_structure": "a calculated one from the Alexandria database"}, "values": {"net_doping_per_cm3": [1e+18, 1e+19, 1e+20, 1e+21], "seebeck_coefficient_microvolt_per_K": {"300 K": [753, 554, 358, 173], "600 K": [834, 636, 437, 242], "900 K": [875, 676, 478, 281]}, "seebeck_coefficient_with_scattering_by_density_of_states_microvolt_per_K": {"300 K": [693, 495, 298, 118], "600 K": [787, 589, 391, 199], "900 K": [841, 643, 445, 250]}, "seebeck_coefficient_by_axis_microvolt_per_K": {"a": {"300 K": [746, 548, 351, 165], "600 K": [824, 626, 428, 232], "900 K": [865, 666, 468, 271]}, "c": {"300 K": [779, 581, 385, 203], "600 K": [null, null, null, null], "900 K": [null, null, null, null]}}, "conductivity_over_relaxation_time_1e18_per_ohm_m_s": {"300 K": [0.0068, 0.068, 0.67, 6.2], "600 K": [0.0047, 0.047, 0.47, 4.4], "900 K": [0.0037, 0.037, 0.36, 3.5]}, "conductivity_over_relaxation_time_by_axis_1e18_per_ohm_m_s": {"a": {"300 K": [0.0082, 0.082, 0.81, 7.3], "600 K": [0.0053, 0.053, 0.53, 4.9], "900 K": [0.0039, 0.039, 0.39, 3.7]}, "c": {"300 K": [0.0039, 0.039, 0.39, 3.9], "600 K": [null, null, null, null], "900 K": [null, null, null, null]}}, "fermi_level_below_the_valence_band_top_eV": {"300 K": [-0.16, -0.1, -0.04, 0.03], "600 K": [-0.39, -0.27, -0.15, -0.03], "900 K": [-0.64, -0.46, -0.28, -0.1]}, "conductivity_mass_in_electron_masses": {"300 K": [4.2, 4.2, 4.2, 4.6], "600 K": [6.0, 6.0, 6.0, 6.3], "900 K": [7.7, 7.7, 7.7, 8.0]}, "seebeck_mass_in_electron_masses": {"300 K": [7.5, 7.5, 7.5, 7.6], "600 K": [7.0, 7.0, 7.0, 6.9], "900 K": [6.4, 6.4, 6.4, 6.3]}, "highest_power_factor_over_relaxation_time_1e10_W_per_m_K2_s": {"300 K": 18, "600 K": 26, "900 K": 28}, "doping_at_that_power_factor_per_cm3": {"300 K": 1e+21, "600 K": 1e+21, "900 K": 1e+21}, "seebeck_coefficient_at_that_power_factor_microvolt_per_K": {"300 K": 173, "600 K": 242, "900 K": 281}, "gap_of_these_bands_eV": 4.44}, "ground_state": {"method": "r²SCAN", "program": "dft", "energy_above_hull_meV_per_atom": 45, "magnetic_order": "none"}, "notes_on_the_results": {"notes": ["The bands have a gap of 4.44 eV, against a gap of 4.44 eV without spin–orbit coupling.", "The sums count the calculated bands' states within 1.2 eV of the band edges, with BoltzTraP2's limit on the Fermi function's argument (fd._FD_XMAX) set to 60. For the second set, our script finds the mean squared velocity at each energy in bins of 0.005 meV, on up to eight randomly shifted k-meshes.", "BoltzTraP2 interpolated the bands from 499 k-points that symmetry leaves distinct, and misses further points near the edges by about 1 meV. The crystal's lattice planes lie up to 14.4 Å apart, so each k-point near a band edge was put on a line of 16 across the zone, at right angles to those planes. As a check, the sums were repeated with lines of half as many, and with a Fourier series that is smoother from one line to the next, each time with other random shifts. That changes the given tables of Seebeck coefficients and conductivities by 4% or less, with a coefficient's size taken as at least 86 μV/K and at most 500. Any that it changes by over 5%, or doesn't give, is null, as is an axis's coefficient wherever its conductivity is. So is any mass or power factor that rests on one, or itself changes by over 10%, or whose best doping isn't settled.", "The highest power factor is sought among the dopings of 10¹⁷ to 10²¹ per cm³ that give the coefficient the carriers' own sign, and leave the Fermi level within 0.5 eV of the gap. At 300, 600 and 900 K it is still rising at one of those limits."]}, "run_times": {"this_property": ["r²SCAN+SOC single point with band energies, 3 runs (30 atoms, 36 k-points): from 21 s (bands at 15 k-points) to 54 s (bands at 48 k-points) on 16 vCPUs (Intel Xeon), summing to 1.8 min.", "r²SCAN+SOC single point with band energies, 3 runs (30 atoms, 36 k-points, bands at 149 k-points): 1.9 to 5.5 min each on 16 vCPUs (Intel Xeon), summing to 11 min.", "BoltzTraP2, band interpolation and Boltzmann transport, 3 runs (30 atoms, 30 bands): from 49 s (255 irreducible k-points) to 60 s (499 irreducible k-points) on 4 vCPUs (Intel Xeon), summing to 2.7 min.", "Together these used 3.7 vCPU-hours."]}}